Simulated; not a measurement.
{"conductor": "IrSi (MnP type)", "space_group": "Pnma (62)", "shape": "a free-standing (100) film with both faces ending in Si that, as cut, lies 1.00 Å above the next layer, of Ir", "atoms_in_the_bare_cut's_repeat": "Ir4Si4", "nominal_thickness_nm_at_r²SCAN's_lattice": 0.55, "series": ["The (100) films of IrSi (MnP type) with both faces ending in Si that, as cut, lies 1.00 Å above the next layer, of Ir"], "about": "The ballistic conductance counts the channels that are open along the current, with the atoms at rest. It's the most that this perfect periodic structure could pass, with ideal contacts, and isn't a resistivity: a real line conducts far less once it's longer than a mean free path, and roughness can scatter its surface's states most.", "method": "Plane-wave PAW DFT in VASP, in r²SCAN, PBEsol, RPBE and PBEsol+SOC, at 450 eV, with the datasets Si and Ir, about 15 Å of vacuum and no dipole correction. The structure is r²SCAN's, and in PBEsol and RPBE it's scaled evenly to that method's own bulk volume, without being relaxed again. PBEsol+SOC adds spin–orbit coupling to PBEsol's converged potential, without further self-consistency. The self-consistent run, which gives the work function, has a Gaussian smearing of 0.06 eV, and k-points that span 60 Å or more. In its fixed potential we took the bands and their slopes at 1297 k-points in r²SCAN, on a mesh that is 4 times as fine near the Fermi level. Our own script then continued each level linearly across its cell of that mesh, found the chemical potential at 300 K, and averaged the number of open channels over the electrons' energies. The bulk's values are calculated likewise, along the same direction. The nominal thickness is that of a layer that holds the conductor's atoms at the bulk's mean volume for an atom. The excess energy is at 0 K, over as much of the bulk crystal as its atoms make. 1 fΩ m² is 10⁻¹⁵ Ω m², and one quantum is 77.5 µS.", "structure_found_by": "It's a flat cut through the crystal. It keeps r²SCAN's bulk lattice along its plane, in the shortest repeat. PBEsol relaxed all its atoms, both as cut and from a shaken start with no symmetry. The shaken one ended no lower, to within 5 meV, so r²SCAN then relaxed the other. Longer repeats and other packings weren't searched, so it needn't be the lowest form, and a real film might reconstruct or break up. r²SCAN's relaxation has 0.1 eV of smearing, and k-points that span 40 Å or more. With those it also tried a start with parallel moments and one with mixed signs. No moment of 0.1 μB stayed that lowers the cell by 3 meV, so the final runs start with no spin.", "tests": "Our sums gave free electrons' exact conductance within 1% in one, two and three dimensions, but they can miscount at a node or a small gap, usually upwards, unless the mesh there is very fine. Several metals' bulk conductances are within about 1% of those that a second code, our DFT code, gave by another method, and CoSi's and CuAl2's within 3%. A finer mesh moved most tested bulks' by at most about 1%. In seven films, of Cu, Ru, Mo, NiAl, MoP, CoSi and NbAs, a cutoff of 600 eV, 5 Å more vacuum, denser k-points or a finer mesh for the bands moved r²SCAN's conductance by at most 1.1%, its excess energy by 0.4% and its work function by 0.03 eV (0.7%). ", "lab_check": "The conductance hasn't been checked against measurements. The work functions missed our check, on 24 clean faces of ten elements, in films of 1.5 nm or more, against Derry, Kern and Worth's recommended values (as arXiv:1902.07811 quotes them). On average r²SCAN's were 0.28 eV (5.9%) off, PBEsol's 0.20 eV (4.2%) and RPBE's 0.41 eV (8.7%), mostly too low, where our mark was 5%. Their changes between faces were 38 to 43% off, against a mark of 35%, though about 89% had the right sign.", "doubts": ["Some of these results are doubtful; see the notes after them."], "results": {"r²SCAN": {"ballistic_conductance_along": {"[010]": {"in_quanta_of_2e2_over_h_per_nm_of_width": 3.51, "per_area_of_the_cross_section_per_fOhm_m2": 0.49, "the_bulk's_per_fOhm_m2": 0.681, "over_the_bulk's": 0.72, "quanta_with_the_chemical_potential_shifted_by_eV": {"-0.2": 5.67, "-0.1": 4.92, "+0.1": 2.14, "+0.2": 2.88}, "conductivity_over_the_bulk's_if_all_states_had_one_lifetime": 0.418}, "[001]": {"in_quanta_of_2e2_over_h_per_nm_of_width": 3.11, "per_area_of_the_cross_section_per_fOhm_m2": 0.434, "the_bulk's_per_fOhm_m2": 0.318, "over_the_bulk's": 1.36, "quanta_with_the_chemical_potential_shifted_by_eV": {"-0.2": 5.75, "-0.1": 4.12, "+0.1": 3.84, "+0.2": 5.91}, "conductivity_over_the_bulk's_if_all_states_had_one_lifetime": 1.47}}, "density_of_states_at_the_chemical_potential_per_eV_and_atom_of_the_conductor": 0.548, "the_bulk's_density_of_states": 0.323, "work_function_eV": 5.2, "excess_energy_eV_per_atom": 0.871, "excess_energy_per_nominal_surface_J_m2": 2.73}, "PBEsol": {"lengths_scaled_by": 0.9965, "ballistic_conductance_along": {"[010]": {"in_quanta_of_2e2_over_h_per_nm_of_width": 3.42, "per_area_of_the_cross_section_per_fOhm_m2": 0.479, "the_bulk's_per_fOhm_m2": 0.693, "over_the_bulk's": 0.691, "quanta_with_the_chemical_potential_shifted_by_eV": {"-0.2": 5.76, "-0.1": 5.02, "+0.1": 2.26, "+0.2": 3.3}, "conductivity_over_the_bulk's_if_all_states_had_one_lifetime": 0.409}, "[001]": {"in_quanta_of_2e2_over_h_per_nm_of_width": 2.92, "per_area_of_the_cross_section_per_fOhm_m2": 0.409, "the_bulk's_per_fOhm_m2": 0.33, "over_the_bulk's": 1.24, "quanta_with_the_chemical_potential_shifted_by_eV": {"-0.2": 6.11, "-0.1": 4.24, "+0.1": 3.85, "+0.2": 6.59}, "conductivity_over_the_bulk's_if_all_states_had_one_lifetime": 1.33}}, "density_of_states_at_the_chemical_potential_per_eV_and_atom_of_the_conductor": 0.55, "the_bulk's_density_of_states": 0.352, "work_function_eV": 5.2, "excess_energy_eV_per_atom": 0.898, "excess_energy_per_nominal_surface_J_m2": 2.84}, "RPBE": {"lengths_scaled_by": 1.0094, "ballistic_conductance_along": {"[010]": {"in_quanta_of_2e2_over_h_per_nm_of_width": 3.36, "per_area_of_the_cross_section_per_fOhm_m2": 0.465, "the_bulk's_per_fOhm_m2": 0.676, "over_the_bulk's": 0.688, "quanta_with_the_chemical_potential_shifted_by_eV": {"-0.2": 5.62, "-0.1": 4.97, "+0.1": 1.99, "+0.2": 3.24}, "conductivity_over_the_bulk's_if_all_states_had_one_lifetime": 0.402}, "[001]": {"in_quanta_of_2e2_over_h_per_nm_of_width": 3.0, "per_area_of_the_cross_section_per_fOhm_m2": 0.415, "the_bulk's_per_fOhm_m2": 0.325, "over_the_bulk's": 1.28, "quanta_with_the_chemical_potential_shifted_by_eV": {"-0.2": 6.15, "-0.1": 4.41, "+0.1": 3.57, "+0.2": 6.13}, "conductivity_over_the_bulk's_if_all_states_had_one_lifetime": 1.45}}, "density_of_states_at_the_chemical_potential_per_eV_and_atom_of_the_conductor": 0.578, "the_bulk's_density_of_states": 0.371, "work_function_eV": 5.0, "excess_energy_eV_per_atom": 0.74, "excess_energy_per_nominal_surface_J_m2": 2.28}, "PBEsol+SOC": {"lengths_scaled_by": 0.9965, "ballistic_conductance_along": {"[010]": {"in_quanta_of_2e2_over_h_per_nm_of_width": 3.24, "per_area_of_the_cross_section_per_fOhm_m2": 0.455, "the_bulk's_per_fOhm_m2": 0.68, "over_the_bulk's": 0.669, "quanta_with_the_chemical_potential_shifted_by_eV": {"-0.2": 5.04, "-0.1": 4.48, "+0.1": 2.99, "+0.2": 3.1}, "conductivity_over_the_bulk's_if_all_states_had_one_lifetime": 0.414}, "[001]": {"in_quanta_of_2e2_over_h_per_nm_of_width": 3.33, "per_area_of_the_cross_section_per_fOhm_m2": 0.466, "the_bulk's_per_fOhm_m2": 0.313, "over_the_bulk's": 1.49, "quanta_with_the_chemical_potential_shifted_by_eV": {"-0.2": 4.86, "-0.1": 3.68, "+0.1": 5.01, "+0.2": 5.15}, "conductivity_over_the_bulk's_if_all_states_had_one_lifetime": 1.49}}, "density_of_states_at_the_chemical_potential_per_eV_and_atom_of_the_conductor": 0.599, "the_bulk's_density_of_states": 0.356}}, "agreement_on_the_conductance_per_area": {"[010]": {"range_across_methods_as_percent_of_their_mean": 8, "it_is": "below the bulk's in every method"}, "[001]": {"range_across_methods_as_percent_of_their_mean": 13, "it_is": "above the bulk's in every method"}}, "inside_the_film": {"about": "In r²SCAN. The shares of the conductance along [010] weigh each state by its projections on the atoms' spheres, which favour d orbitals.", "layers": 6, "spacings_of_the_top_layers_in_the_bulk_and_here_A": [[1.008, 0.916], [1.008, 1.059], [0.758, 0.726]], "percent_of_the_conductance_by_layer_from_the_top": [["Si", 2.3], ["Ir2", 45.7], ["Si", 1.9], ["Si", 1.9], ["Ir2", 45.9], ["Si", 2.3]]}, "structure_in_r²SCAN": {"repeat_A": [[3.2566, 0.0, 0.0], [0.0, 6.2777, 0.0]], "currents'_directions": {"[010]": [1.0, 0.0, 0.0], "[001]": [0.0, 1.0, 0.0]}, "atoms_A": [["Si", 2.442, 6.655, 7.562], ["Ir", 2.442, 4.509, 8.508], ["Ir", 0.814, 8.082, 8.448], ["Si", 0.814, 5.864, 9.537], ["Si", 2.442, 9.003, 10.263], ["Ir", 2.442, 4.944, 11.352], ["Ir", 0.814, 7.648, 11.292], ["Si", 0.814, 3.516, 12.238]]}, "notes_on_the_results": {"doubts": ["In PBEsol+SOC the conductance changes by over half within 0.1 eV of the chemical potential, so a small error in the levels would move it much."]}, "run_times": ["r²SCAN relaxation of a bulk crystal, in VASP, 2 runs (8 atoms): 68 to 396 s each on 16 vCPUs (AMD EPYC).", "r²SCAN bands of a bulk crystal, in VASP (8 atoms): 623 s on 32 vCPUs (AMD EPYC).", "PBEsol relaxation of a bulk crystal, in VASP, 2 runs (8 atoms): 51 to 245 s each on 16 vCPUs (AMD EPYC).", "PBEsol bands of a bulk crystal, in VASP (8 atoms): 391 s on 32 vCPUs (AMD EPYC).", "RPBE relaxation of a bulk crystal, in VASP, 2 runs (8 atoms): 37 to 242 s each on 16 vCPUs (AMD EPYC).", "RPBE bands of a bulk crystal, in VASP (8 atoms): 320 s on 32 vCPUs (AMD EPYC).", "PBEsol bands with spin–orbit coupling of a bulk crystal, in VASP (8 atoms): 1,345 s on 32 vCPUs (Intel Xeon).", "PBEsol relaxation of a film, in VASP, 2 runs (8 atoms): 125 to 233 s each on 16 vCPUs (AMD EPYC).", "r²SCAN relaxation of a film, in VASP (8 atoms): 392 s on 16 vCPUs (Intel Xeon).", "r²SCAN single point of a film, in VASP, 2 runs (8 atoms): 387 to 858 s each on 16 vCPUs (AMD EPYC, Intel Xeon).", "r²SCAN bands of a film, in VASP (8 atoms): 4,710 s on 16 vCPUs (AMD EPYC).", "r²SCAN single point of a bulk crystal, in VASP (8 atoms): 226 s on 16 vCPUs (Intel Xeon).", "PBEsol bands of a film, in VASP (8 atoms): 1,319 s on 16 vCPUs (AMD EPYC).", "PBEsol single point of a bulk crystal, in VASP (8 atoms): 100 s on 16 vCPUs (AMD EPYC).", "RPBE bands of a film, in VASP (8 atoms): 2,716 s on 16 vCPUs (AMD EPYC).", "RPBE single point of a bulk crystal, in VASP (8 atoms): 152 s on 16 vCPUs (Intel Xeon).", "PBEsol bands with spin–orbit coupling of a film, in VASP (8 atoms): 8,036 s on 16 vCPUs (Intel Xeon)."]}